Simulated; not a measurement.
{"step": "cyclo[CH(O)CHCHCHCH]* → (Cp)* + O*", "abbreviations": {"Cp": "cyclopentadienyl, C5H5"}, "face": "Pt(111)", "about": "Part of a network of reactions for the thermal atomic layer deposition of Pt on itself. The slab was cut from the crystal at rev-vdW-DF2's lattice (a = 3.954 Å), and is 6.8 Å thick, with its lowest 50% of atoms held. In rev-vdW-DF2's tests of this slab with Cl, CO and an adatom, a finer k-mesh than the energies' moved an energy of adsorption by up to 0.02 eV (1.5%), a wider cell (where the site was the same) by 0.03 eV (1.7%), and more held layers by 0.04 eV (2.7%), where the percentages are of those energies' mean size.", "method": "Plane-wave PAW DFT in our DFT code. rev-vdW-DF2 made the structures and vibrations, from starts that learned potentials proposed, and r²SCAN+rVV10, optB88-vdW and RPBE are single points on those structures. optB88-vdW is close kin to rev-vdW-DF2, so their agreement shows little, and RPBE has no dispersion, so it binds large fragments too weakly. A star marks what is adsorbed. Each fragment is alone in its cell on a clean face, where a film that grows is crowded and rough. Energies are electronic, with no zero-point energy unless they say so. The slab is Pt76, with its lowest 38 atoms held, in a cell of 1.29 nm² by 22.5 Å, with a dipole correction. Its k-mesh is 2×2 shifted for structures and 3×3 shifted for energies, which are extrapolated from a Gaussian smearing of 0.2 eV. Each energy had a search for lower electronic states. rev-vdW-DF2's also tested for a magnet, and the other methods have spin only where it found one. Wavenumbers are with the slab held still, so by the reduced mass the stretch of a bond to one of its atoms is too low, by up to about half where that atom is much the lighter. Reactants and products are each at their lowest found, and apart, from runs that aren't among those timed here. Atoms count as bonded within 1.22 times the sum of their covalent radii plus 0.1 Å, and hollows of different stacking aren't told apart.", "search": "The learned potential PET-MAD began 18 scans and 40 guesses with the bonds half made, and refined the lowest, which it also tried at 24 other places. Another learned potential climbed from 32 copies of the lowest tops. DFT tried 3 of the lowest paths, and a lower one may exist. Moves between sites and conformers are taken to be faster than the step. One calculator jumped between all these structures, which is the likely cause of any warning on its trajectory's energy.", "known_errors": ["Against 15 barriers of small molecules on Ru, Rh, Ir and NiAl, derived from measurements (three are those of functionals that match molecular beams, one of them RPBE), the mean absolute error was 0.41 eV (46% of the mean size) in rev-vdW-DF2, 0.50 (55%) in r²SCAN+rVV10, 0.35 (39%) in optB88-vdW and 0.16 (18%) in RPBE. On average rev-vdW-DF2 put the 7 from the gas 0.56 eV (77%) too low, the 5 splittings on the surface 0.29 eV (31%) too low and the 3 recombinations 0.28 eV (22%) too high. In rev-vdW-DF2, 29 differences between them of over 0.2 eV (0.87 on average) were 58% off, and 86% had the right sign. So rev-vdW-DF2 missed our pass mark (0.2 eV and 25%, with differences under 50% off and 85% right in sign). RPBE met it. Trends between faces are barely tested. No measured case had a halogen, a precursor or a large ligand, or was on Mo or a silicide.", "A random 162 steps were searched again on PET-MAD alone, about three times as hard and from another seed. In rev-vdW-DF2 its top was over 0.1 eV lower (about 14% of a typical barrier) in 24, and that much higher in 11. Only 10 of the lower ones were converged saddles that lead to the products, and those were at most 0.5 eV lower.", "As a test of the program alone, VASP made r²SCAN+rVV10 single points on the same structures for 1099 steps of smaller fragments without spin. Its barriers differed from our DFT code's by a mean 0.004 eV (0.6% of their mean size), and by at most 0.03."], "outcome": "The top is a saddle that was converged on DFT's forces, with a negative curvature along its mode. DFT relaxations from its two sides gave the structures before and after it. Those could stop at 0.05 eV/Å, so either may be a shelf and no true minimum.", "top_above_the_reactants_eV": {"rev-vdW-DF2": 1.06, "r²SCAN+rVV10": 1.06, "optB88-vdW": 1.07, "RPBE": 1.24, "range": "0.18 eV, 16% of their mean size (0.01 eV without RPBE)"}, "reaction_energy_eV": {"rev-vdW-DF2": -0.2, "r²SCAN+rVV10": -0.33, "optB88-vdW": -0.17, "RPBE": -0.06, "range": "0.27 eV, 142% of their mean size (0.16 eV without RPBE)", "signs": "agree"}, "rates": {"about": "By transition-state theory, at kT/h over the highest in free energy of the top and the two sides, with no tunnelling, diffusion or count of equivalent paths. Where two fragments meet, a constant is per site, and is to be multiplied by both coverages. The adsorbate's atoms vibrate harmonically on a rigid slab, with imaginary modes and those under 50 cm⁻¹ raised to that, which understates the entropy of what is loosely bound.", "°C": [200, 300, 400], "forward": {"rev-vdW-DF2_zero_point_change_to_the_top_eV": -0.06, "rev-vdW-DF2_prefactor_over_the_top_at_300_°C_per_s": "1.3e+13", "log10_rate_constant_per_s": {"rev-vdW-DF2": [2.4, 4.3, 5.7], "r²SCAN+rVV10": [2.3, 4.3, 5.7], "optB88-vdW": [2.3, 4.2, 5.6], "RPBE": [0.5, 2.8, 4.4], "range": [1.9, 1.5, 1.3], "range_without_RPBE": [0.1, 0.1, 0.1]}}, "backward": {"rev-vdW-DF2_zero_point_change_to_the_top_eV": -0.02, "rev-vdW-DF2_prefactor_over_the_top_at_300_°C_per_s": "1.2e+13", "log10_rate_constant_per_s": {"rev-vdW-DF2": [-0.3, 2.1, 3.7], "r²SCAN+rVV10": [-1.7, 1.0, 2.8], "optB88-vdW": [0.0, 2.3, 3.9], "RPBE": [-0.7, 1.8, 3.5], "range": [1.7, 1.3, 1.1], "range_without_RPBE": [1.7, 1.3, 1.1]}}}, "in_rev-vdW-DF2": {"apart": {"cyclo[CH(O)CHCHCHCH]*": "O to 1 Pt; C to 1 Pt (×4)", "(Cp)*": "C to 1 Pt (×5)", "O*": "O to 3 Pt"}, "along_the_path": {"before": {"eV_against_the_top_on_the_structures_mesh": -1.07, "parting_O1–C2_Å": 1.39, "bonded": "O to 1 Pt; C to 1 Pt (×4)"}, "top": {"eV_against_the_top_on_the_structures_mesh": 0.0, "parting_O1–C2_Å": 1.92, "bonded": "O to 3 Pt; C to 1 Pt (×4)"}, "after": {"eV_against_the_top_on_the_structures_mesh": -0.45, "parting_O1–C2_Å": 2.57, "bonded": "O to 3 Pt; C to 1 Pt (×3)"}}, "at_the_top": {"bonds_to_the_slab_Å": {"O1–Pt(s)": [2.03, 2.18, 2.19], "C4–Pt(s)": [2.32], "C6–Pt(s)": [2.19], "C8–Pt(s)": [2.1], "C10–Pt(s)": [2.13]}, "own_bonds_Å": {"C2–C4": 1.45, "C4–C6": 1.43, "C6–C8": 1.49, "C2–C10": 1.48, "C8–C10": 1.51}, "bader_charge_e": -0.43, "bader_charges_e": {"O1": -0.74, "C2": 0.11, "C4": -0.05, "C6": -0.05, "C8": -0.04, "C10": -0.05}, "work_function_eV": {"clean": 5.95, "with_it": 4.89}, "d_band_centre_of_the_bonded_atoms_when_clean_eV": -2.18, "largest_move_of_a_slab_atom_Å": 0.28, "wavenumbers_cm-1": "429i 133 165 206 242 280 391 396 424 573 619 747 749 816 866 886 907 924 933 961 991 1018 1047 1212 1235 1273 1328 1352 2994 3055 3076 3091 3122", "structure_Å": "O1 0.00 0.00 1.17; C2 1.19 -0.57 2.56; H3 0.48 -0.21 3.31; C4 1.46 -1.99 2.41; H5 0.79 -2.77 2.77; C6 2.86 -2.17 2.17; H7 3.41 -3.07 2.47; C8 3.53 -0.84 2.06; H9 4.41 -0.67 2.70; C10 2.41 0.16 2.18; H11 2.62 1.13 2.64; Pt(s) -0.69 -1.49 -0.03; Pt(s) -0.99 1.57 0.03; Pt(s) 1.86 0.51 0.14; Pt(s) 1.97 -2.49 0.20; Pt(s) 4.31 -0.77 0.11"}}, "run_times": ["a search for a fragment's poses with the learned potential PET-MAD (87 atoms): 1,095 s on 16 vCPUs (Intel Xeon).", "a search for a step's saddles with the learned potential PET-MAD (87 atoms): 1,008 s on 16 vCPUs (Intel Xeon).", "rev-vdW-DF2 search for a saddle and its ends in our DFT code, with the learned potential PET-MAD choosing the steps (87 atoms): 2,038 s on 16 vCPUs (Intel Xeon).", "rev-vdW-DF2 relaxation of a slab in our DFT code (76 atoms): 85 s on 16 vCPUs (Intel Xeon).", "rev-vdW-DF2 single point on a slab in our DFT code, with a search for lower electronic states, 3 runs (76 to 87 atoms): 46 to 482 s each on 16 vCPUs (AMD EPYC, Intel Xeon).", "r²SCAN+rVV10 single point on a slab in our DFT code, with a search for lower electronic states, 2 runs (76 to 87 atoms): 208 to 608 s each on 16 vCPUs (AMD EPYC, Intel Xeon).", "optB88-vdW single point on a slab in our DFT code, with a search for lower electronic states, 2 runs (76 to 87 atoms): 71 to 92 s each on 16 vCPUs (AMD EPYC).", "RPBE single point on a slab in our DFT code, with a search for lower electronic states, 2 runs (76 to 87 atoms): 78 to 131 s each on 16 vCPUs (AMD EPYC, Intel Xeon).", "searches for saddles and their ends with a learned potential, and not DFT (87 atoms): 15 s on one shared H100.", "rev-vdW-DF2 force constants of an adsorbate by finite differences in our DFT code, 2 runs (87 atoms): 809 to 974 s each on 16 vCPUs (Intel Xeon)."]}